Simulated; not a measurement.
{"material": "amorphous P₀.₉Sc₀.₁O₂.₄ on 4H-SiC", "family": "amorphous insulators on GaN and silicon carbide", "design": {"channel": "4H-SiC", "host": "P", "guest": "Sc", "share": 0.1, "nitrogen": 0}, "what": "one periodic stack of amorphous P₀.₉Sc₀.₁O₂.₄ and 4H-SiC(0001), with two interfaces", "formula": "Sc3C120H24O84P27Si120", "method": "Quenched from the melt with the learned potential PET-MAD, and partly relaxed in r²SCAN with the channel's inner planes held. The barriers use this stack's line-up, HSE06 edges for the channel, and dielectric-dependent PBE0 edges for the vibrating glass. The channel is two mirrored halves, whose backs are capped with hydrogen and face each other across a gap.", "check_against_measurements": {"summary": "Barriers for holes were compared with 18 photoemission values from three groups, mostly of simple oxides on GaN. A change of insulator within one group's values was 0.63 eV off, against 1.03 eV for predicting no change, but among the metal oxides alone it was hardly better than predicting no change. Barriers for electrons failed the same check (1.6 eV off, no better than no change), and oxynitrides, the interface's own dipole and the other properties are unchecked.", "properties": {"barrier for holes": {"bar": "missed, with an error in a change of 0.63 eV, where 0.5 was allowed and predicting no change gives 1.03", "least_change_taken_as_resolved": "0.65 eV"}}, "failed": {"barrier for electrons": "an error in a change of 1.63 eV, against a bar of 0.50 and 1.60 for predicting no change"}}, "known_limit": "Against 12 measured cases on GaN and SiC, ten of this method's conduction edges were within about 0.8 eV, as often high as low. MgO's was about 3 eV too low, and that of an oxide of Al and Ti 1.5 eV too high. So a change in the barrier for electrons between insulators was no better than predicting none.", "caveats": ["By our own rule, a cell is partly crystallised if its cations' strongest Bragg peak is over half a perfect crystal's. Glassy ones have 0.15 to 0.4 of it, and some lie between.", "The hybrid's gaps of these glasses can miss those of real films by about 2 eV either way. Silica's is 9.9 eV against a measured 8.9 (Afanas'ev and Stesmans, 2000), and MgO's barriers on GaN are 2.3 eV for holes and 0.1 for electrons, against a measured 1.2 and 2.8 (Supardan and colleagues, 2019)."], "quench_ps": 13.8, "partly_crystallised": false, "strongest_bragg_peak_of_the_cations": 0.231, "barriers_ev": {"electrons": 4.991, "holes": 0.988}, "r2scan_gap_at_one_k_point_ev": 1.499, "largest_force_left_ev_angstrom": 0.258, "structure_from_learned_potential": {"lattice_angstrom": [[9.228, 5.328, 0.0], [-9.228, 5.328, 0.0], [0.0, 0.0, 48.307]], "sites_fractional": [["Si", 0.9959, 0.5016, 0.5664], ["Si", 0.1724, 0.8392, 0.5667], ["Si", 0.9968, 0.0067, 0.5681], ["Si", 0.16, 0.3336, 0.5667], ["Si", 0.3356, 0.6747, 0.5676], ["Si", 0.3364, 0.1721, 0.5665], ["Si", 0.499, 0.497, 0.5683], ["Si", 0.6669, 0.8333, 0.5698], ["Si", 0.5, 0.9983, 0.565], ["Si", 0.6662, 0.3332, 0.5645], ["Si", 0.8329, 0.6636, 0.5685], ["Si", 0.8322, 0.165, 0.5646], ["C", 0.1659, 0.6685, 0.5546], ["C", 0.3348, 0.0047, 0.5535], ["C", 0.1666, 0.1692, 0.5547], ["C", 0.3317, 0.5024, 0.5569], ["C", 0.5002, 0.833, 0.5534], ["C", 0.5001, 0.3349, 0.5532], ["C", 0.6663, 0.6636, 0.5559], ["C", 0.833, 0.9998, 0.5534], ["C", 0.6659, 0.1653, 0.5538], ["C", 0.8325, 0.5012, 0.5532], ["C", 0.0006, 0.8373, 0.5573], ["C", 0.9977, 0.3363, 0.5533], ["Si", 0.1668, 0.6671, 0.5151], ["Si", 0.3333, 0.0008, 0.5146], ["Si", 0.1662, 0.1668, 0.5152], ["Si", 0.3334, 0.501, 0.5158], ["Si", 0.5002, 0.8328, 0.515], ["Si", 0.5001, 0.3341, 0.5146], ["Si", 0.6665, 0.6658, 0.5161], ["Si", 0.8331, 0.9993, 0.5149], ["Si", 0.6664, 0.1659, 0.5144], ["Si", 0.8331, 0.5006, 0.5146], ["Si", 0.9997, 0.8343, 0.5159], ["Si", 0.9998, 0.3341, 0.5145], ["C", 0.1667, 0.5, 0.5023], ["C", 0.3333, 0.8333, 0.5023], ["C", 0.1667, 1.0, 0.5023], ["C", 0.3333, 0.3333, 0.5023], ["C", 0.5, 0.6667, 0.5023], ["C", 0.5, 0.1667, 0.5023], ["C", 0.6667, 0.5, 0.5023], ["C", 0.8333, 0.8333, 0.5023], ["C", 0.6667, 1.0, 0.5023], ["C", 0.8333, 0.3333, 0.5023], ["C", 0.0, 0.6667, 0.5023], ["C", 0.0, 0.1667, 0.5023], ["Si", 0.1667, 0.5, 0.4631], ["Si", 0.3333, 0.8333, 0.4631], ["Si", 0.1667, 1.0, 0.4631], ["Si", 0.3333, 0.3333, 0.4631], ["Si", 0.5, 0.6667, 0.4631], ["Si", 0.5, 0.1667, 0.4631], ["Si", 0.6667, 0.5, 0.4631], ["Si", 0.8333, 0.8333, 0.4631], ["Si", 0.6667, 1.0, 0.4631], ["Si", 0.8333, 0.3333, 0.4631], ["Si", 0.0, 0.6667, 0.4631], ["Si", 0.0, 0.1667, 0.4631], ["C", 0.1667, 0.6667, 0.45], ["C", 0.3333, 0.0, 0.45], ["C", 0.1667, 0.1667, 0.45], ["C", 0.3333, 0.5, 0.45], ["C", 0.5, 0.8333, 0.45], ["C", 0.5, 0.3333, 0.45], ["C", 0.6667, 0.6667, 0.45], ["C", 0.8333, 0.0, 0.45], ["C", 0.6667, 0.1667, 0.45], ["C", 0.8333, 0.5, 0.45], ["C", 0.0, 0.8333, 0.45], ["C", 0.0, 0.3333, 0.45], ["Si", 0.1667, 0.6667, 0.4109], ["Si", 0.3333, 0.0, 0.4109], ["Si", 0.1667, 0.1667, 0.4109], ["Si", 0.3333, 0.5, 0.4109], ["Si", 0.5, 0.8333, 0.4109], ["Si", 0.5, 0.3333, 0.4109], ["Si", 0.6667, 0.6667, 0.4109], ["Si", 0.8333, 0.0, 0.4109], ["Si", 0.6667, 0.1667, 0.4109], ["Si", 0.8333, 0.5, 0.4109], ["Si", 0.0, 0.8333, 0.4109], ["Si", 0.0, 0.3333, 0.4109], ["C", 1.0, 0.5, 0.398], ["C", 0.1667, 0.8333, 0.398], ["C", 0.0, 0.0, 0.398], ["C", 0.1667, 0.3333, 0.398], ["C", 0.3333, 0.6667, 0.398], ["C", 0.3333, 0.1667, 0.398], ["C", 0.5, 0.5, 0.398], ["C", 0.6667, 0.8333, 0.398], ["C", 0.5, 1.0, 0.398], ["C", 0.6667, 0.3333, 0.398], ["C", 0.8333, 0.6667, 0.398], ["C", 0.8333, 0.1667, 0.398], ["Si", 1.0, 0.5, 0.3588], ["Si", 0.1667, 0.8333, 0.3588], ["Si", 0.0, 0.0, 0.3588], ["Si", 0.1667, 0.3333, 0.3588], ["Si", 0.3333, 0.6667, 0.3588], ["Si", 0.3333, 0.1667, 0.3588], ["Si", 0.5, 0.5, 0.3588], ["Si", 0.6667, 0.8333, 0.3588], ["Si", 0.5, 1.0, 0.3588], ["Si", 0.6667, 0.3333, 0.3588], ["Si", 0.8333, 0.6667, 0.3588], ["Si", 0.8333, 0.1667, 0.3588], ["C", 0.1667, 0.6667, 0.3458], ["C", 0.3333, 0.0, 0.3458], ["C", 0.1667, 0.1667, 0.3458], ["C", 0.3333, 0.5, 0.3458], ["C", 0.5, 0.8333, 0.3458], ["C", 0.5, 0.3333, 0.3458], ["C", 0.6667, 0.6667, 0.3458], ["C", 0.8333, 0.0, 0.3458], ["C", 0.6667, 0.1667, 0.3458], ["C", 0.8333, 0.5, 0.3458], ["C", 0.0, 0.8333, 0.3458], ["C", 0.0, 0.3333, 0.3458], ["H", 0.1667, 0.6667, 0.3236], ["H", 0.3333, 0.0, 0.3236], ["H", 0.1667, 0.1667, 0.3236], ["H", 0.3333, 0.5, 0.3236], ["H", 0.5, 0.8333, 0.3236], ["H", 0.5, 0.3333, 0.3236], ["H", 0.6667, 0.6667, 0.3236], ["H", 0.8333, 0.0, 0.3236], ["H", 0.6667, 0.1667, 0.3236], ["H", 0.8333, 0.5, 0.3236], ["H", 0.0, 0.8333, 0.3236], ["H", 0.0, 0.3333, 0.3236], ["Si", 0.9999, 0.5011, 0.0015], ["Si", 0.1636, 0.8335, 0.0009], ["Si", 0.0063, 0.9997, 0.001], ["Si", 0.1613, 0.3262, 0.0019], ["Si", 0.3323, 0.6603, 0.9987], ["Si", 0.3377, 0.1689, 0.9998], ["Si", 0.4938, 0.5034, 0.9985], ["Si", 0.6743, 0.8464, 0.9964], ["Si", 0.4932, 0.9951, 0.9995], ["Si", 0.671, 0.3377, 0.0003], ["Si", 0.8375, 0.6717, 0.0006], ["Si", 0.8365, 0.1776, 0.0015], ["C", 0.1694, 0.6682, 0.0118], ["C", 0.3321, 0.9999, 0.0129], ["C", 0.1708, 0.1643, 0.0139], ["C", 0.3297, 0.4973, 0.0135], ["C", 0.5014, 0.8319, 0.0109], ["C", 0.5033, 0.3393, 0.0112], ["C", 0.6668, 0.6723, 0.0099], ["C", 0.8388, 0.0072, 0.0113], ["C", 0.6616, 0.1648, 0.0126], ["C", 0.8341, 0.5035, 0.0137], ["C", 0.0001, 0.8334, 0.0151], ["C", 0.001, 0.3374, 0.015], ["Si", 0.1675, 0.6668, 0.0519], ["Si", 0.333, 0.0001, 0.0522], ["Si", 0.1676, 0.1658, 0.0526], ["Si", 0.3328, 0.4998, 0.0523], ["Si", 0.5007, 0.8328, 0.0514], ["Si", 0.5005, 0.3348, 0.0516], ["Si", 0.6663, 0.6681, 0.0511], ["Si", 0.834, 0.0009, 0.0517], ["Si", 0.6651, 0.166, 0.0521], ["Si", 0.8333, 0.5007, 0.0526], ["Si", 0.0002, 0.8333, 0.0531], ["Si", 0.0002, 0.3341, 0.0532], ["C", 0.1667, 0.5, 0.065], ["C", 0.3333, 0.8333, 0.065], ["C", 0.1667, 1.0, 0.065], ["C", 0.3333, 0.3333, 0.065], ["C", 0.5, 0.6667, 0.065], ["C", 0.5, 0.1667, 0.065], ["C", 0.6667, 0.5, 0.065], ["C", 0.8333, 0.8333, 0.065], ["C", 0.6667, 1.0, 0.065], ["C", 0.8333, 0.3333, 0.065], ["C", 0.0, 0.6667, 0.065], ["C", 0.0, 0.1667, 0.065], ["Si", 0.1667, 0.5, 0.1042], ["Si", 0.3333, 0.8333, 0.1042], ["Si", 0.1667, 1.0, 0.1042], ["Si", 0.3333, 0.3333, 0.1042], ["Si", 0.5, 0.6667, 0.1042], ["Si", 0.5, 0.1667, 0.1042], ["Si", 0.6667, 0.5, 0.1042], ["Si", 0.8333, 0.8333, 0.1042], ["Si", 0.6667, 1.0, 0.1042], ["Si", 0.8333, 0.3333, 0.1042], ["Si", 0.0, 0.6667, 0.1042], ["Si", 0.0, 0.1667, 0.1042], ["C", 0.1667, 0.6667, 0.1173], ["C", 0.3333, 0.0, 0.1173], ["C", 0.1667, 0.1667, 0.1173], ["C", 0.3333, 0.5, 0.1173], ["C", 0.5, 0.8333, 0.1173], ["C", 0.5, 0.3333, 0.1173], ["C", 0.6667, 0.6667, 0.1173], ["C", 0.8333, 0.0, 0.1173], ["C", 0.6667, 0.1667, 0.1173], ["C", 0.8333, 0.5, 0.1173], ["C", 0.0, 0.8333, 0.1173], ["C", 0.0, 0.3333, 0.1173], ["Si", 0.1667, 0.6667, 0.1564], ["Si", 0.3333, 0.0, 0.1564], ["Si", 0.1667, 0.1667, 0.1564], ["Si", 0.3333, 0.5, 0.1564], ["Si", 0.5, 0.8333, 0.1564], ["Si", 0.5, 0.3333, 0.1564], ["Si", 0.6667, 0.6667, 0.1564], ["Si", 0.8333, 0.0, 0.1564], ["Si", 0.6667, 0.1667, 0.1564], ["Si", 0.8333, 0.5, 0.1564], ["Si", 0.0, 0.8333, 0.1564], ["Si", 0.0, 0.3333, 0.1564], ["C", 1.0, 0.5, 0.1693], ["C", 0.1667, 0.8333, 0.1693], ["C", 0.0, 0.0, 0.1693], ["C", 0.1667, 0.3333, 0.1693], ["C", 0.3333, 0.6667, 0.1693], ["C", 0.3333, 0.1667, 0.1693], ["C", 0.5, 0.5, 0.1693], ["C", 0.6667, 0.8333, 0.1693], ["C", 0.5, 1.0, 0.1693], ["C", 0.6667, 0.3333, 0.1693], ["C", 0.8333, 0.6667, 0.1693], ["C", 0.8333, 0.1667, 0.1693], ["Si", 1.0, 0.5, 0.2085], ["Si", 0.1667, 0.8333, 0.2085], ["Si", 0.0, 0.0, 0.2085], ["Si", 0.1667, 0.3333, 0.2085], ["Si", 0.3333, 0.6667, 0.2085], ["Si", 0.3333, 0.1667, 0.2085], ["Si", 0.5, 0.5, 0.2085], ["Si", 0.6667, 0.8333, 0.2085], ["Si", 0.5, 1.0, 0.2085], ["Si", 0.6667, 0.3333, 0.2085], ["Si", 0.8333, 0.6667, 0.2085], ["Si", 0.8333, 0.1667, 0.2085], ["C", 0.1667, 0.6667, 0.2215], ["C", 0.3333, 0.0, 0.2215], ["C", 0.1667, 0.1667, 0.2215], ["C", 0.3333, 0.5, 0.2215], ["C", 0.5, 0.8333, 0.2215], ["C", 0.5, 0.3333, 0.2215], ["C", 0.6667, 0.6667, 0.2215], ["C", 0.8333, 0.0, 0.2215], ["C", 0.6667, 0.1667, 0.2215], ["C", 0.8333, 0.5, 0.2215], ["C", 0.0, 0.8333, 0.2215], ["C", 0.0, 0.3333, 0.2215], ["H", 0.1667, 0.6667, 0.2437], ["H", 0.3333, 0.0, 0.2437], ["H", 0.1667, 0.1667, 0.2437], ["H", 0.3333, 0.5, 0.2437], ["H", 0.5, 0.8333, 0.2437], ["H", 0.5, 0.3333, 0.2437], ["H", 0.6667, 0.6667, 0.2437], ["H", 0.8333, 0.0, 0.2437], ["H", 0.6667, 0.1667, 0.2437], ["H", 0.8333, 0.5, 0.2437], ["H", 0.0, 0.8333, 0.2437], ["H", 0.0, 0.3333, 0.2437], ["O", 0.3596, 0.8829, 0.6433], ["O", 0.6368, 0.7112, 0.8646], ["P", 0.9263, 0.5822, 0.6217], ["O", 0.8308, 0.0079, 0.7723], ["Sc", 0.1099, 0.2284, 0.9322], ["O", 0.8447, 0.6528, 0.7701], ["O", 0.9308, 0.9152, 0.7358], ["P", 0.7892, 0.9165, 0.7454], ["O", 0.6568, 0.1773, 0.6398], ["O", 0.7194, 0.9621, 0.7244], ["O", 0.7026, 0.1456, 0.7604], ["O", 0.967, 0.3435, 0.7308], ["O", 0.8995, 0.0834, 0.9334], ["O", 0.1198, 0.3128, 0.6006], ["P", 0.8092, 0.1491, 0.7813], ["O", 0.804, 0.1779, 0.6853], ["O", 0.5901, 0.9447, 0.8543], ["O", 0.4233, 0.725, 0.6737], ["O", 0.4904, 0.6574, 0.9234], ["P", 0.621, 0.9381, 0.8246], ["P", 0.2662, 0.3193, 0.7473], ["O", 0.1603, 0.9933, 0.7057], ["O", 0.4756, 0.3498, 0.8199], ["O", 0.6527, 0.056, 0.9325], ["P", 0.2663, 0.8884, 0.7538], ["O", 0.1814, 0.3955, 0.8369], ["P", 0.3898, 0.2085, 0.9342], ["O", 0.8986, 0.8365, 0.844], ["O", 0.4807, 0.8696, 0.8055], ["P", 0.5407, 0.3828, 0.7154], ["O", 0.685, 0.754, 0.7528], ["O", 0.8672, 0.6987, 0.9668], ["O", 0.6516, 0.5259, 0.7326], ["O", 0.1788, 0.7445, 0.7366], ["P", 0.0946, 0.4022, 0.7132], ["O", 0.9781, 0.486, 0.9675], ["P", 0.2931, 0.5452, 0.8343], ["O", 0.5305, 0.3261, 0.6384], ["O", 0.3353, 0.7091, 0.6023], ["Sc", 0.5124, 0.7681, 0.8854], ["O", 0.8004, 0.4555, 0.6391], ["O", 0.3519, 0.1899, 0.6006], ["O", 0.0144, 0.9722, 0.9674], ["P", 0.1007, 0.0076, 0.7315], ["O", 0.2406, 0.1539, 0.9216], ["P", 0.9319, 0.1636, 0.6778], ["O", 0.4974, 0.9888, 0.6882], ["Sc", 0.6451, 0.1165, 0.7187], ["O", 0.9481, 0.2737, 0.7876], ["O", 0.8397, 0.218, 0.9686], ["O", 0.0393, 0.6845, 0.6397], ["P", 0.9836, 0.1772, 0.6131], ["O", 0.691, 0.8432, 0.8189], ["O", 0.5992, 0.2799, 0.7171], ["O", 0.7031, 0.3473, 0.9663], ["O", 0.4571, 0.966, 0.9658], ["O", 0.1627, 0.9555, 0.7569], ["O", 0.705, 0.8809, 0.9082], ["P", 0.3958, 0.8449, 0.6759], ["O", 0.464, 0.507, 0.9651], ["O", 0.7195, 0.0855, 0.8105], ["P", 0.4026, 0.3238, 0.6217], ["O", 0.8479, 0.6431, 0.6023], ["O", 0.4812, 0.4627, 0.6021], ["O", 0.3978, 0.309, 0.7359], ["O", 0.2394, 0.415, 0.7252], ["O", 0.2112, 0.8539, 0.6007], ["P", 0.3834, 0.5574, 0.9434], ["P", 0.4825, 0.9835, 0.9338], ["O", 0.9453, 0.0371, 0.6834], ["O", 0.8494, 0.1702, 0.5988], ["O", 0.1565, 0.5621, 0.7029], ["O", 0.3527, 0.1658, 0.9663], ["O", 0.2712, 0.3631, 0.7757], ["O", 0.854, 0.3508, 0.9235], ["O", 0.2881, 0.3114, 0.6394], ["P", 0.0057, 0.8318, 0.9527], ["O", 0.2491, 0.6386, 0.8131], ["P", 0.3114, 0.8067, 0.8126], ["O", 0.6877, 0.611, 0.823], ["P", 0.7016, 0.6137, 0.7601], ["O", 0.4809, 0.9824, 0.5991], ["O", 0.2828, 0.8783, 0.835], ["P", 0.6628, 0.3075, 0.63], ["O", 0.6917, 0.8816, 0.9621], ["O", 0.2549, 0.4387, 0.9284], ["O", 0.6699, 0.8369, 0.6017], ["O", 0.0036, 0.8343, 0.9229], ["P", 0.743, 0.9705, 0.9332], ["P", 0.7429, 0.7561, 0.8409], ["O", 0.9694, 0.6498, 0.7019], ["O", 0.4123, 0.9865, 0.7434], ["P", 0.5308, 0.4983, 0.8118], ["O", 0.2546, 0.8241, 0.7831], ["O", 0.9661, 0.1963, 0.6431], ["O", 0.1398, 0.8288, 0.9669], ["O", 0.5055, 0.3544, 0.9284], ["O", 0.413, 0.8544, 0.916], ["O", 0.997, 0.0451, 0.6027], ["O", 0.4404, 0.0955, 0.9244], ["O", 0.5078, 0.4259, 0.6891], ["O", 0.1331, 0.2879, 0.9701], ["O", 0.4379, 0.5734, 0.8172], ["P", 0.1185, 0.6882, 0.706], ["P", 0.843, 0.3516, 0.9533], ["O", 0.0755, 0.316, 0.6855], ["O", 0.2362, 0.8028, 0.6865], ["O", 0.3509, 0.6418, 0.8598], ["O", 0.3293, 0.6392, 0.9646], ["O", 0.5644, 0.529, 0.779], ["P", 0.347, 0.8531, 0.613], ["O", 0.9798, 0.5026, 0.6006], ["O", 0.1297, 0.161, 0.7409], ["O", 0.6675, 0.3285, 0.5978]]}, "structure_after_r2scan": {"lattice_angstrom": [[9.228, 5.328, 0.0], [-9.228, 5.328, 0.0], [0.0, 0.0, 48.307]], "sites_fractional": [["Si", 0.995, 0.5013, 0.5669], ["Si", 0.1719, 0.8378, 0.5671], ["Si", 0.9959, 0.0041, 0.5678], ["Si", 0.1584, 0.3314, 0.5671], ["Si", 0.3344, 0.6725, 0.5674], ["Si", 0.3357, 0.1719, 0.567], ["Si", 0.4984, 0.4967, 0.5685], ["Si", 0.6658, 0.8332, 0.5698], ["Si", 0.4987, 0.9968, 0.5658], ["Si", 0.6653, 0.3315, 0.5656], ["Si", 0.8315, 0.6628, 0.5686], ["Si", 0.8314, 0.1639, 0.5652], ["C", 0.1648, 0.6673, 0.5545], ["C", 0.3342, 0.0044, 0.554], ["C", 0.1662, 0.1681, 0.5547], ["C", 0.3304, 0.5005, 0.5568], ["C", 0.499, 0.8324, 0.5535], ["C", 0.5002, 0.3344, 0.5536], ["C", 0.6654, 0.6636, 0.556], ["C", 0.8324, 0.9992, 0.5533], ["C", 0.6648, 0.1641, 0.5542], ["C", 0.8308, 0.4995, 0.5535], ["C", 0.0002, 0.8355, 0.5572], ["C", 0.9969, 0.3361, 0.5537], ["Si", 0.1664, 0.6668, 0.5153], ["Si", 0.3334, 0.0009, 0.515], ["Si", 0.1663, 0.1667, 0.5154], ["Si", 0.3329, 0.5004, 0.5159], ["Si", 0.5001, 0.833, 0.5151], ["Si", 0.5003, 0.3339, 0.5149], ["Si", 0.6664, 0.6656, 0.5162], ["Si", 0.8329, 0.9992, 0.5151], ["Si", 0.6661, 0.1654, 0.5148], ["Si", 0.8325, 0.5, 0.5149], ["Si", 0.9997, 0.8339, 0.516], ["Si", 0.9996, 0.3341, 0.5149], ["C", 0.1667, 0.5, 0.5023], ["C", 0.3333, 0.8333, 0.5023], ["C", 0.1667, 1.0, 0.5023], ["C", 0.3333, 0.3333, 0.5023], ["C", 0.5, 0.6667, 0.5023], ["C", 0.5, 0.1667, 0.5023], ["C", 0.6667, 0.5, 0.5023], ["C", 0.8333, 0.8333, 0.5023], ["C", 0.6667, 1.0, 0.5023], ["C", 0.8333, 0.3333, 0.5023], ["C", 0.0, 0.6667, 0.5023], ["C", 0.0, 0.1667, 0.5023], ["Si", 0.1667, 0.5, 0.4631], ["Si", 0.3333, 0.8333, 0.4631], ["Si", 0.1667, 1.0, 0.4631], ["Si", 0.3333, 0.3333, 0.4631], ["Si", 0.5, 0.6667, 0.4631], ["Si", 0.5, 0.1667, 0.4631], ["Si", 0.6667, 0.5, 0.4631], ["Si", 0.8333, 0.8333, 0.4631], ["Si", 0.6667, 1.0, 0.4631], ["Si", 0.8333, 0.3333, 0.4631], ["Si", 0.0, 0.6667, 0.4631], ["Si", 0.0, 0.1667, 0.4631], ["C", 0.1667, 0.6667, 0.45], ["C", 0.3333, 0.0, 0.45], ["C", 0.1667, 0.1667, 0.45], ["C", 0.3333, 0.5, 0.45], ["C", 0.5, 0.8333, 0.45], ["C", 0.5, 0.3333, 0.45], ["C", 0.6667, 0.6667, 0.45], ["C", 0.8333, 0.0, 0.45], ["C", 0.6667, 0.1667, 0.45], ["C", 0.8333, 0.5, 0.45], ["C", 0.0, 0.8333, 0.45], ["C", 0.0, 0.3333, 0.45], ["Si", 0.1667, 0.6667, 0.4109], ["Si", 0.3333, 0.0, 0.4109], ["Si", 0.1667, 0.1667, 0.4109], ["Si", 0.3333, 0.5, 0.4109], ["Si", 0.5, 0.8333, 0.4109], ["Si", 0.5, 0.3333, 0.4109], ["Si", 0.6667, 0.6667, 0.4109], ["Si", 0.8333, 0.0, 0.4109], ["Si", 0.6667, 0.1667, 0.4109], ["Si", 0.8333, 0.5, 0.4109], ["Si", 0.0, 0.8333, 0.4109], ["Si", 0.0, 0.3333, 0.4109], ["C", 1.0, 0.5, 0.398], ["C", 0.1667, 0.8333, 0.398], ["C", 0.0, 0.0, 0.398], ["C", 0.1667, 0.3333, 0.398], ["C", 0.3333, 0.6667, 0.398], ["C", 0.3333, 0.1667, 0.398], ["C", 0.5, 0.5, 0.398], ["C", 0.6667, 0.8333, 0.398], ["C", 0.5, 1.0, 0.398], ["C", 0.6667, 0.3333, 0.398], ["C", 0.8333, 0.6667, 0.398], ["C", 0.8333, 0.1667, 0.398], ["Si", 1.0, 0.5, 0.3588], ["Si", 0.1667, 0.8333, 0.3588], ["Si", 0.0, 0.0, 0.3588], ["Si", 0.1667, 0.3333, 0.3588], ["Si", 0.3333, 0.6667, 0.3588], ["Si", 0.3333, 0.1667, 0.3588], ["Si", 0.5, 0.5, 0.3588], ["Si", 0.6667, 0.8333, 0.3588], ["Si", 0.5, 1.0, 0.3588], ["Si", 0.6667, 0.3333, 0.3588], ["Si", 0.8333, 0.6667, 0.3588], ["Si", 0.8333, 0.1667, 0.3588], ["C", 0.1667, 0.6667, 0.3458], ["C", 0.3333, 0.0, 0.3458], ["C", 0.1667, 0.1667, 0.3458], ["C", 0.3333, 0.5, 0.3458], ["C", 0.5, 0.8333, 0.3458], ["C", 0.5, 0.3333, 0.3458], ["C", 0.6667, 0.6667, 0.3458], ["C", 0.8333, 0.0, 0.3458], ["C", 0.6667, 0.1667, 0.3458], ["C", 0.8333, 0.5, 0.3458], ["C", 0.0, 0.8333, 0.3458], ["C", 0.0, 0.3333, 0.3458], ["H", 0.1667, 0.6667, 0.3236], ["H", 0.3333, 0.0, 0.3236], ["H", 0.1667, 0.1667, 0.3236], ["H", 0.3333, 0.5, 0.3236], ["H", 0.5, 0.8333, 0.3236], ["H", 0.5, 0.3333, 0.3236], ["H", 0.6667, 0.6667, 0.3236], ["H", 0.8333, 0.0, 0.3236], ["H", 0.6667, 0.1667, 0.3236], ["H", 0.8333, 0.5, 0.3236], ["H", 0.0, 0.8333, 0.3236], ["H", 0.0, 0.3333, 0.3236], ["Si", 0.0001, 0.5, 0.0015], ["Si", 0.1636, 0.8329, 0.0008], ["Si", 0.005, 0.9985, 0.0008], ["Si", 0.1603, 0.3249, 0.0006], ["Si", 0.3348, 0.6604, 0.9992], ["Si", 0.3372, 0.1671, 0.9996], ["Si", 0.4927, 0.4989, 0.9993], ["Si", 0.6738, 0.8464, 0.9963], ["Si", 0.493, 0.994, 0.9996], ["Si", 0.6712, 0.3364, 0.0001], ["Si", 0.837, 0.6703, 0.0005], ["Si", 0.8361, 0.1759, 0.0014], ["C", 0.17, 0.6676, 0.0117], ["C", 0.3319, 0.9988, 0.013], ["C", 0.1705, 0.1641, 0.0134], ["C", 0.3289, 0.4956, 0.0137], ["C", 0.502, 0.8321, 0.0114], ["C", 0.5033, 0.3367, 0.0117], ["C", 0.666, 0.6709, 0.0097], ["C", 0.8384, 0.006, 0.0116], ["C", 0.6614, 0.1636, 0.0127], ["C", 0.8341, 0.5029, 0.0137], ["C", 0.9997, 0.8324, 0.015], ["C", 0.0012, 0.3362, 0.0149], ["Si", 0.1675, 0.6666, 0.0517], ["Si", 0.3327, 0.9998, 0.052], ["Si", 0.1676, 0.1659, 0.0521], ["Si", 0.3321, 0.499, 0.0522], ["Si", 0.5009, 0.8328, 0.0513], ["Si", 0.5006, 0.3341, 0.0516], ["Si", 0.6662, 0.6679, 0.0509], ["Si", 0.834, 0.0008, 0.0516], ["Si", 0.6649, 0.1657, 0.0519], ["Si", 0.8332, 0.5006, 0.0524], ["Si", 0.0002, 0.8332, 0.0529], ["Si", 0.0005, 0.3339, 0.0528], ["C", 0.1667, 0.5, 0.065], ["C", 0.3333, 0.8333, 0.065], ["C", 0.1667, 1.0, 0.065], ["C", 0.3333, 0.3333, 0.065], ["C", 0.5, 0.6667, 0.065], ["C", 0.5, 0.1667, 0.065], ["C", 0.6667, 0.5, 0.065], ["C", 0.8333, 0.8333, 0.065], ["C", 0.6667, 1.0, 0.065], ["C", 0.8333, 0.3333, 0.065], ["C", 0.0, 0.6667, 0.065], ["C", 0.0, 0.1667, 0.065], ["Si", 0.1667, 0.5, 0.1042], ["Si", 0.3333, 0.8333, 0.1042], ["Si", 0.1667, 1.0, 0.1042], ["Si", 0.3333, 0.3333, 0.1042], ["Si", 0.5, 0.6667, 0.1042], ["Si", 0.5, 0.1667, 0.1042], ["Si", 0.6667, 0.5, 0.1042], ["Si", 0.8333, 0.8333, 0.1042], ["Si", 0.6667, 1.0, 0.1042], ["Si", 0.8333, 0.3333, 0.1042], ["Si", 0.0, 0.6667, 0.1042], ["Si", 0.0, 0.1667, 0.1042], ["C", 0.1667, 0.6667, 0.1173], ["C", 0.3333, 0.0, 0.1173], ["C", 0.1667, 0.1667, 0.1173], ["C", 0.3333, 0.5, 0.1173], ["C", 0.5, 0.8333, 0.1173], ["C", 0.5, 0.3333, 0.1173], ["C", 0.6667, 0.6667, 0.1173], ["C", 0.8333, 0.0, 0.1173], ["C", 0.6667, 0.1667, 0.1173], ["C", 0.8333, 0.5, 0.1173], ["C", 0.0, 0.8333, 0.1173], ["C", 0.0, 0.3333, 0.1173], ["Si", 0.1667, 0.6667, 0.1564], ["Si", 0.3333, 0.0, 0.1564], ["Si", 0.1667, 0.1667, 0.1564], ["Si", 0.3333, 0.5, 0.1564], ["Si", 0.5, 0.8333, 0.1564], ["Si", 0.5, 0.3333, 0.1564], ["Si", 0.6667, 0.6667, 0.1564], ["Si", 0.8333, 0.0, 0.1564], ["Si", 0.6667, 0.1667, 0.1564], ["Si", 0.8333, 0.5, 0.1564], ["Si", 0.0, 0.8333, 0.1564], ["Si", 0.0, 0.3333, 0.1564], ["C", 1.0, 0.5, 0.1693], ["C", 0.1667, 0.8333, 0.1693], ["C", 0.0, 0.0, 0.1693], ["C", 0.1667, 0.3333, 0.1693], ["C", 0.3333, 0.6667, 0.1693], ["C", 0.3333, 0.1667, 0.1693], ["C", 0.5, 0.5, 0.1693], ["C", 0.6667, 0.8333, 0.1693], ["C", 0.5, 1.0, 0.1693], ["C", 0.6667, 0.3333, 0.1693], ["C", 0.8333, 0.6667, 0.1693], ["C", 0.8333, 0.1667, 0.1693], ["Si", 1.0, 0.5, 0.2085], ["Si", 0.1667, 0.8333, 0.2085], ["Si", 0.0, 0.0, 0.2085], ["Si", 0.1667, 0.3333, 0.2085], ["Si", 0.3333, 0.6667, 0.2085], ["Si", 0.3333, 0.1667, 0.2085], ["Si", 0.5, 0.5, 0.2085], ["Si", 0.6667, 0.8333, 0.2085], ["Si", 0.5, 1.0, 0.2085], ["Si", 0.6667, 0.3333, 0.2085], ["Si", 0.8333, 0.6667, 0.2085], ["Si", 0.8333, 0.1667, 0.2085], ["C", 0.1667, 0.6667, 0.2215], ["C", 0.3333, 0.0, 0.2215], ["C", 0.1667, 0.1667, 0.2215], ["C", 0.3333, 0.5, 0.2215], ["C", 0.5, 0.8333, 0.2215], ["C", 0.5, 0.3333, 0.2215], ["C", 0.6667, 0.6667, 0.2215], ["C", 0.8333, 0.0, 0.2215], ["C", 0.6667, 0.1667, 0.2215], ["C", 0.8333, 0.5, 0.2215], ["C", 0.0, 0.8333, 0.2215], ["C", 0.0, 0.3333, 0.2215], ["H", 0.1667, 0.6667, 0.2437], ["H", 0.3333, 0.0, 0.2437], ["H", 0.1667, 0.1667, 0.2437], ["H", 0.3333, 0.5, 0.2437], ["H", 0.5, 0.8333, 0.2437], ["H", 0.5, 0.3333, 0.2437], ["H", 0.6667, 0.6667, 0.2437], ["H", 0.8333, 0.0, 0.2437], ["H", 0.6667, 0.1667, 0.2437], ["H", 0.8333, 0.5, 0.2437], ["H", 0.0, 0.8333, 0.2437], ["H", 0.0, 0.3333, 0.2437], ["O", 0.353, 0.8611, 0.6442], ["O", 0.6432, 0.6667, 0.8704], ["P", 0.9251, 0.5856, 0.6222], ["O", 0.8313, 0.9374, 0.774], ["Sc", 0.1082, 0.24, 0.9293], ["O", 0.8501, 0.6011, 0.7768], ["O", 0.9472, 0.8591, 0.7383], ["P", 0.8004, 0.8534, 0.7464], ["O", 0.6576, 0.1824, 0.6431], ["O", 0.7377, 0.9021, 0.7245], ["O", 0.7105, 0.0796, 0.7605], ["O", 0.9928, 0.2845, 0.7343], ["O", 0.8982, 0.0882, 0.933], ["O", 0.1175, 0.306, 0.601], ["P", 0.8093, 0.0784, 0.7825], ["O", 0.8089, 0.1257, 0.6877], ["O", 0.5827, 0.8838, 0.8541], ["O", 0.416, 0.6726, 0.6616], ["O", 0.5132, 0.651, 0.9269], ["P", 0.6156, 0.8631, 0.8252], ["P", 0.2764, 0.2599, 0.7529], ["O", 0.184, 0.967, 0.7107], ["O", 0.4805, 0.2811, 0.8186], ["O", 0.6465, 0.0553, 0.9317], ["P", 0.2638, 0.8022, 0.755], ["O", 0.1811, 0.3296, 0.8476], ["P", 0.3818, 0.1964, 0.9338], ["O", 0.8995, 0.7661, 0.8487], ["O", 0.4748, 0.7779, 0.8065], ["P", 0.5438, 0.31, 0.723], ["O", 0.6951, 0.6894, 0.7519], ["O", 0.8667, 0.6959, 0.9667], ["O", 0.6595, 0.4495, 0.7406], ["O", 0.163, 0.6691, 0.7363], ["P", 0.1133, 0.3336, 0.7153], ["O", 0.9791, 0.4844, 0.9676], ["P", 0.2909, 0.4775, 0.8414], ["O", 0.5308, 0.3309, 0.6389], ["O", 0.3333, 0.7035, 0.6018], ["Sc", 0.5184, 0.7353, 0.8874], ["O", 0.7994, 0.4589, 0.6394], ["O", 0.3499, 0.1916, 0.6011], ["O", 0.0092, 0.9682, 0.9673], ["P", 0.1188, 0.954, 0.7376], ["O", 0.231, 0.1519, 0.9232], ["P", 0.9317, 0.1105, 0.6768], ["O", 0.5043, 0.917, 0.6881], ["Sc", 0.6465, 0.0438, 0.7196], ["O", 0.9454, 0.2001, 0.7911], ["O", 0.8376, 0.2158, 0.9687], ["O", 0.0367, 0.6899, 0.6401], ["P", 0.9817, 0.1689, 0.6133], ["O", 0.6944, 0.7746, 0.8224], ["O", 0.5982, 0.2042, 0.723], ["O", 0.7048, 0.3474, 0.9662], ["O", 0.4564, 0.9616, 0.9661], ["O", 0.1707, 0.8795, 0.7603], ["O", 0.7056, 0.8825, 0.9081], ["P", 0.3959, 0.7883, 0.6724], ["O", 0.4535, 0.4845, 0.9662], ["O", 0.7068, 0.0075, 0.8099], ["P", 0.4018, 0.3263, 0.6222], ["O", 0.8446, 0.6428, 0.6024], ["O", 0.48, 0.4635, 0.6022], ["O", 0.4082, 0.2404, 0.7452], ["O", 0.2508, 0.3263, 0.7253], ["O", 0.21, 0.8493, 0.6011], ["P", 0.3916, 0.5543, 0.9448], ["P", 0.4751, 0.9711, 0.9337], ["O", 0.938, 0.9779, 0.6755], ["O", 0.8492, 0.1673, 0.5993], ["O", 0.1898, 0.4986, 0.7058], ["O", 0.3549, 0.1616, 0.9664], ["O", 0.2813, 0.3362, 0.7779], ["O", 0.8597, 0.3496, 0.9236], ["O", 0.2888, 0.3155, 0.6401], ["P", 0.0041, 0.8302, 0.9525], ["O", 0.2402, 0.5553, 0.818], ["P", 0.3063, 0.7223, 0.8134], ["O", 0.6796, 0.5361, 0.8317], ["P", 0.7085, 0.5566, 0.7654], ["O", 0.4774, 0.9778, 0.6002], ["O", 0.282, 0.8084, 0.8333], ["P", 0.6623, 0.309, 0.6315], ["O", 0.6924, 0.8885, 0.9623], ["O", 0.2627, 0.4485, 0.9282], ["O", 0.6672, 0.8389, 0.6016], ["O", 0.003, 0.8328, 0.9228], ["P", 0.7422, 0.9744, 0.9328], ["P", 0.7437, 0.692, 0.8464], ["O", 0.9779, 0.5494, 0.6981], ["O", 0.4112, 0.8945, 0.7447], ["P", 0.5321, 0.4342, 0.8163], ["O", 0.2471, 0.7221, 0.7829], ["O", 0.963, 0.1787, 0.6434], ["O", 0.139, 0.8287, 0.9668], ["O", 0.5033, 0.3368, 0.9267], ["O", 0.4123, 0.836, 0.9178], ["O", 0.9946, 0.038, 0.6023], ["O", 0.4152, 0.0693, 0.9242], ["O", 0.5074, 0.3559, 0.6974], ["O", 0.1301, 0.2877, 0.9687], ["O", 0.433, 0.4973, 0.8251], ["P", 0.128, 0.6079, 0.7055], ["P", 0.8443, 0.3504, 0.9533], ["O", 0.0807, 0.2492, 0.6871], ["O", 0.2429, 0.7347, 0.6874], ["O", 0.3521, 0.588, 0.8647], ["O", 0.3416, 0.6405, 0.9654], ["O", 0.5735, 0.4965, 0.785], ["P", 0.344, 0.845, 0.6135], ["O", 0.98, 0.5061, 0.6011], ["O", 0.1438, 0.0953, 0.7529], ["O", 0.665, 0.3203, 0.599]]}, "definitions": "The barrier for holes is the channel's valence edge less the insulator's, and that for electrons is the insulator's conduction edge less the channel's. By our own rule, the glass's valence edge passes over one filled level for every 20 anions, which in oxides usually puts it 0.2 to 0.7 eV under the highest, and with nitrogen can put it further. Its conduction edge passes over up to as many empty levels that are spread over fewer than ten atoms.", "run_times": ["r²SCAN and HSE06 on the channel's crystal (8 atoms): 8 s on 16 vCPUs (Intel Xeon).", "melt, quench and vibrations of the glass with PET-MAD, 6 runs (109 atoms): 1,900 to 3,343 s each on 4 vCPUs (AMD EPYC).", "r²SCAN relaxation of the glass in the DFT code, 5 runs (109 atoms): 352 to 1,828 s each on 16 vCPUs (AMD EPYC, Intel Xeon).", "levels of the glass in the DFT code, once with HSE06 and twice with dielectric-dependent PBE0, 5 runs (109 atoms): 217 to 313 s each on 16 vCPUs (AMD EPYC).", "r²SCAN relaxation of the glass in the DFT code, with no result: 1,020 s on 16 vCPUs (AMD EPYC).", "melt and quench of the insulator on the channel with PET-MAD, 10 runs (282 atoms): 973 to 2,030 s each on 16 vCPUs (AMD EPYC, Intel Xeon).", "r²SCAN relaxation of the stack in the DFT code, 10 runs (378 atoms): 335 to 942 s each on 16 vCPUs (AMD EPYC, Intel Xeon)."]}